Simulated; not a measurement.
{"formula": "Rb3CmSb2O6", "space_group": "P-3m1", "property": "refractive index and optical absorption", "method": {"name": "r²SCAN by independent particles, moved to HSE06's gap, without excitons, local fields, phonons or spin–orbit coupling", "program": "dft", "known_error": "We have no test on magnets, and in our tests on 54 other crystals with direct gaps over 1.2 eV, it missed the refractive index measured below the gap by 3% on average."}, "notes": ["In a magnet one shift for all transitions is crude, and those within an ion's own shell, which colour many such crystals, are missing. If p, d or f levels of Cm and Sb form a band edge, spin–orbit coupling mixes them, which can brighten a weak or forbidden transition, though not one that parity forbids, and can shrink the spread between polarisations. r²SCAN misplaces the f levels of Cm, so the transitions from or to them are unreliable.", "Spin–orbit coupling, which is left out, narrows the band gap by an estimated 0.36 eV, and may move the onsets by as much.", "The onsets share the error of HSE06's gap. We have no test on such magnets, and in our tests on four magnetic dioxides of actinides HSE06 missed the measured gap by 0.3 eV on average.", "The remaining notes are on the crystal's structure and ground state.", "Nearly all the compounds of Cm from which the hull is built are copies of like elements' compounds, so a missing competing phase is likelier than usual.", "The gap in r²SCAN is typically 20 to 30% too narrow, by our tests.", "With spin–orbit coupling a gap in r²SCAN is usually too narrow, so it needn't be nearer the real one than the gap without.", "r²SCAN can choose the wrong magnetic order, or give one to a crystal that really has none."], "caution": "Some of these results are doubtful; see the notes after them.", "structure": {"cell": {"a": 6.213, "c": 7.496}, "sites": [["Rb", "1a", 0, 0, 0], ["Rb", "2d", "1/3", "2/3", 0.3458], ["Cm", "1b", 0, 0, 0.5], ["Sb", "2d", "1/3", "2/3", 0.8102], ["O", "6i", 0.1754, 0.8246, 0.6861]], "relaxed_in": "r²SCAN", "starting_structure": "a guess, made by putting other elements into another crystal's structure, with its cell estimated from like compounds, by learned potentials and a fit to DFT's volumes"}, "values": {"refractive_index_at_long_wavelengths": 1.88, "electronic_permittivity": 3.53, "refractive_index_at_589_nm": 1.94, "refractive_index_at_589_nm_by_polarisation": {"across c": 1.96, "along c": 1.88}, "birefringence_at_long_wavelengths": 0.066, "birefringence_at_589_nm": 0.081, "abbe_number": 20, "onset_of_direct_absorption_at_1_per_μm_eV": 3.93, "onset_above_band_gap_eV": 0.35, "onset_of_direct_absorption_at_10_per_μm_eV": 4.07, "direct_absorption_at_589_nm_per_μm": 0, "efficiency_of_an_ideal_solar_cell_0.5_μm_thick_by_direct_absorption_percent": 0.1}, "ground_state": {"method": "r²SCAN", "program": "dft", "energy_above_hull_meV_per_atom": 0, "magnetic_order": "antiferromagnetic"}, "notes_on_the_results": {"notes": ["Every transition is moved up by 0.94 eV, which makes the least direct gap 3.88 eV, as in HSE06. The band gap in HSE06 is 3.59 eV, and without phonons nothing is absorbed between the two.", "The transition across r²SCAN's least direct gap is weak: its Kane energy 2|p|²/m is 0.14 eV, as a mean over polarisations (0.01 across c and 0.41 along c). The first transition at that point whose mean Kane energy is 1 eV or more lies 1.00 eV higher.", "Some polarisation reaches 1 per μm at 3.89 eV, and at 3.99 eV all of them do, a spread of 0.10 eV. By axis, it is first reached at 3.97 eV across c and 3.89 eV along c.", "Up to 11 eV, the mean ε₂, smoothed by 0.1 eV, has peaks of 2.5 at 4.3 eV, 2.9 at 5.4 eV and 4.0 at 7.5 eV.", "The order of its spins splits polarisations that the given structure makes alike, so the spread of the onsets is unsure, and the birefringence may owe something to that order."]}, "run_times": {"this_property": ["HSE06 single point with band energies (24 atoms, 18 k-points, bands at 7 k-points, spin-polarised): 17 min on 16 vCPUs (Intel Xeon).", "r²SCAN single point with independent-particle optics, 2 runs (24 atoms, 72 k-points, spin-polarised): 77 s (1 k-point for the optics, 69 empty bands) and 27 min (119 empty bands, k·p interpolation between the k-points) on 16 vCPUs (Intel Xeon).", "Together these used 12 vCPU-hours."]}}